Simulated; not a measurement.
{"formula": "BiMgVO5", "space_group": "P2_1/c", "property": "point defect", "of": {"defect": "V on Mg's site"}, "method": {"name": "r²SCAN supercell at one k-point, searched from several starting structures in PBEsol, relaxed in VASP, given its energies by single points in our DFT code, corrected for its size, and set against HSE06's band edges", "program": "VASP 6.6.1 for the supercells' structures, with our DFT code for their energies, our DFT code for the band edges and the permittivity, and pydefect 0.10.1 for the correction", "known_error": "This sort of defect wasn't checked systematically, but donors' levels deeper than 0.1 eV were 0.4 eV from measured ones on average, and anion vacancies' 0.6 eV; formation energies were 0.5 eV off for Schottky and Frenkel pairs, nearly all in halides, and a like calculation of neutral oxygen vacancies was 0.8 eV off. All those tests but the oxygen vacancies' had VASP's energies for the supercells, and not our DFT code's. The cells weren't relaxed again in our DFT code, which would usually change the energies only slightly. A capture's relaxation and emission peak are more sensitive to that."}, "notes": ["Charges from +3 to −3 were calculated, in a supercell of 96 atoms whose images lie 10.4 Å apart. There, at one mean-value k-point, away from Γ, VASP relaxed 36 defect structures with PBEsol, and then, with r²SCAN, the best at each charge that the defect held. A relaxation stops, often at its first step in the second functional, once it is predicted to gain under 4 meV more in the first or 8 meV in the second, and that gain is counted. One that runs out of steps may have up to 50 meV left. The size correction (after Kumagai and Oba) uses a static permittivity of 9 to 22 by axis.", "Where V has a partly filled d or f shell, its levels are less sure, since r²SCAN misplaces such a shell.", "Only the nearest neighbours are listed, so longer bonds may be left out. In such a compound of Bi and V, HSE06's gap may be too wide as well as too narrow, and the levels' depths err with it. The edges' error also passes into the formation energies of charged states, and of those with a shallow or localised carrier.", "The remaining notes are on the crystal's structure and ground state.", "With spin–orbit coupling a gap in r²SCAN is usually too narrow, so it needn't be nearer the real one than the gap without."], "caution": "Some of these results are doubtful; see the notes after them.", "structure": {"cell": {"a": 5.31, "b": 11.605, "c": 7.847, "beta": 113.03}, "sites": [["Bi", "4e", 0.0656, 0.0947, 0.1796], ["Mg", "4e", 0.4491, 0.079, 0.8236], ["V", "4e", 0.1897, 0.6492, 0.9732], ["O", "4e", 0.1493, 0.1729, 0.6311], ["O", "4e", 0.2373, 0.0261, 0.9837], ["O", "4e", 0.2569, 0.5731, 0.1741], ["O", "4e", 0.2958, 0.5699, 0.8261], ["O", "4e", 0.3261, 0.7145, 0.5155]], "relaxed_in": "r²SCAN", "starting_structure": "a calculated one from the Materials Project"}, "values": {"host_band_gap_eV": 4.4, "stable_charges": [3, 2, 1, 0], "further_charges_may_be_stable": true, "transition_levels": [{"charges": "+3/+2", "above_valence_band_eV": 1.3, "below_conduction_band_eV": 3.09}, {"charges": "+2/+1", "above_valence_band_eV": 2.03, "below_conduction_band_eV": 2.37}, {"charges": "+1/0", "above_valence_band_eV": 3.2, "below_conduction_band_eV": 1.19}], "formation_energy_with_fermi_level_at_valence_band_top_eV": {"+3": -5.85, "+2": -4.55, "+1": -2.52, "0": 0.68}, "formation_energy_with_fermi_level_in_mid_gap_eV": -0.32, "growth_for_these_energies": {"favours_the_defect": "most", "chemical_potentials_from_elements_at_0_K_eV": {"V": -3.2, "Mg": -3.84}, "in_equilibrium_with": ["elemental Bi", "solid BiVO₄ from the Materials Project", "solid V₅O₉"]}, "opposite_growth": {"chemical_potentials_from_elements_at_0_K_eV": {"V": -6.99, "Mg": -4.85}, "in_equilibrium_with": ["O₂ gas at 1000 K and 1 bar", "solid MgO from the Materials Project", "solid Bi₂₄V₂O₄₁ from the Materials Project"], "adds_to_formation_energy_eV": 2.78}, "unpaired_electrons": {"+3": 0, "+2": 1, "+1": 2, "0": 3}, "capture_of_a_carrier": {"charge_before": 2, "captures": "electron", "zero_phonon_line_eV": 2.37, "relaxation_energy_eV": 0.79, "mean_phonon_energy_meV": 74, "huang_rhys_factor": 10.7, "classical_barrier_to_nonradiative_capture_eV": 0.79, "emission_peak_if_radiative_eV": 1.58, "emission_width_at_300_K_eV": 0.6}}, "ground_state": {"method": "r²SCAN", "program": "our DFT code", "energy_above_hull_meV_per_atom": 0, "magnetic_order": "none"}, "notes_on_the_results": {"notes": ["Aligned by the mean electrostatic potential, HSE06's valence-band top lies 0.50 eV below r²SCAN's, and its conduction-band bottom 0.45 eV above r²SCAN's, whose gap is 3.44 eV with the supercell's settings. These values leave out spin–orbit coupling, which narrows the ground state's gap by 0.11 eV. Unless it is said below, a deep level stays put while those edges move, so its depth changes by that edge's shift.", "The formation energies and levels are from single points in our DFT code with r²SCAN, at the same k-point, on the structures that VASP relaxed: the perfect cell's and the defect's at charges of +3, +2, +1, 0, −1 and −3. The elements' energies are our DFT code's too, as the chemical potentials are. The structures, the spins, the orbitals that decide which states count and the relaxation that follows a capture are VASP's. So are r²SCAN's own gap and band edges above, and the energy by which the perfect crystal traps a carrier, which therefore compares only roughly with the energies here.", "At a charge of −3 the electron has a wide orbital made of the band's own states, so that electron's energy is counted from the conduction-band bottom, and moves with it from r²SCAN to HSE06.", "At a charge of +3, it has 6 O at 1.79 to 2.02 Å, where Mg had 6 O at 2.03 to 2.14 Å. At a charge of +2, with one unpaired electron and 82% of the atoms' spin on one V, it has 6 O at 1.82 to 2.02 Å, where Mg had 6 O at 2.03 to 2.14 Å. At a charge of +1, with two unpaired electrons and 84% of the atoms' spin on one V, it has 6 O at 1.94 to 2.06 Å, where Mg had 6 O at 2.03 to 2.14 Å. At a charge of 0, with three unpaired electrons and 67% of the atoms' spin on one V, it has 6 O at 1.95 to 2.10 Å, where Mg had 6 O at 2.03 to 2.14 Å. At a charge of −3, with four unpaired electrons and 63% of the atoms' spin on three V, it has 6 O at 1.96 to 2.11 Å, where Mg had 6 O at 2.03 to 2.14 Å.", "At a charge of +2 the defect can capture an electron from the conduction-band bottom, which frees 2.37 eV. The atoms then move, by 2.2 amu^½ Å in mass-weighted distance, and give 0.79 eV to phonons, so the emission peaks at 1.58 eV. Of that relaxation, 0.29 eV is the correction for the cell's size, mostly for the ions' polarisation beyond it. The motion and its forces are only those within the cell. By the forces that set off that motion, the phonons' mean energy is 74 meV, and so the Huang–Rhys factor is 11. That makes the band 0.57 eV wide at half its height in the cold, and 0.60 eV at 300 K. The two states' parabolas cross 0.79 eV up, which is the classical barrier to capture without light. Any error in HSE06's gap passes into these energies. Stiff modes rule the phonons' mean energy, so the Huang–Rhys factor is a lower bound. This isn't the light of a transition within V's own d or f shells, which wasn't calculated. The electron is taken from its band's edge, though by this method it first traps itself in this crystal, by 0.79 eV, which would lower the zero-phonon line by as much. In our tests in GaN, this method's emission peaks were 0.15 to 0.9 eV too low.", "These further numbers aren't settled. By r²SCAN's own states, at +3, +2, +1, 0, −1 and −3, (0/−3) lies 0.15 eV below the conduction-band bottom. A carrier in a wide orbital is counted from its band edge there, and moves with it from r²SCAN to HSE06. The energy of so spread an electron depends on the cell. At its one k-point, the perfect crystal's lowest empty level lies 0.00 eV above the conduction-band bottom.", "At a charge of −3, but for the move of the conduction-band bottom to HSE06's, electrons are bound hardly more deeply than in the perfect crystal, if at all, and may lie on the host. So that charge isn't counted. Whether a charge more negative than 0 is stable isn't known, since that turns on an energy that this method can't give.", "These numbers aren't settled, and are only for information. With the Fermi level at the valence-band top, the formation energy came out at 5.09 eV at a charge of −1 and 13.42 eV at −3. Counted from the valence-band top, the runs put the level (0/−3) at 4.25 eV.", "O₂ is taken as no richer than at 1000 K and 1 bar, and all else is at 0 K. With the Fermi level less than 2.52 eV above the valence-band top its energy is below zero, so it would form until it had pushed the Fermi level back.", "The remaining notes are on the crystal's structure and ground state.", "Learned potentials relaxed some other structures of this formula and put them higher, and DFT didn't calculate them, so one may still be lower.", "The ground state's band edges weren't searched for again with spin–orbit coupling, so its gap with that may be too wide.", "Without spin–orbit coupling, a wide gap in r²SCAN of an oxide of Bi is typically within about 10% of the measured edge of absorption."]}, "run_times": {"this_property": ["Our DFT code, r²SCAN single point (32 atoms, 24 k-points): 20 s on 4 vCPUs (AMD EPYC).", "Our DFT code, HSE06 single point with band energies (32 atoms, 12 k-points, bands at 5 k-points): 3.6 min on 16 vCPUs (AMD EPYC).", "Our DFT code, r²SCAN single point with band energies (32 atoms, 48 k-points, bands at 4 k-points): 12 s on 16 vCPUs (AMD EPYC).", "Our DFT code, r²SCAN DFPT Γ-point phonons, permittivity and Born charges with their ground state (32 atoms, 24 k-points, further k-points of its own for the field's response): 99 s on 16 vCPUs (AMD EPYC).", "pydefect, finite-size charge corrections, 41 runs: 2 to 4 s each on 4 vCPUs, summing to 98 s.", "Our DFT code, r²SCAN single point, 7 runs (96 atoms, 1 k-point): from 86 s (charged cell) to 7.2 min (spin-polarised, charged cell) on 4 vCPUs (Intel Xeon), summing to 20 min.", "Its runs, timed or not, include those on the perfect crystal, and any on an element, but not those behind its hull of competing phases."]}}